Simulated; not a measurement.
{"series": "Reduction of M(IV) with 3 × chloride, at a net charge of 0, to M(II), with no proton", "what_changes": "the element M", "about": "These values are gathered from the members' own records, and the series may have further members that aren't given here. A pair of members is compared in the methods that have both. The methods disagree on it if two put it in opposite orders, each by more than any stated margin, and it's otherwise too close to tell if one is within that margin. Signs are counted likewise. A percentage is null where the mean size is within the margin. Agreement between methods doesn't show that they're right.", "quantities": [{"quantity": "standard potential against the hydrogen electrode, in V, with 12 outer waters", "methods_and_checks": ["Single points in def2-TZVPD and SMD water, with any CCSD(T) in a local approximation (DLPNO) and near its basis limit, on B3LYP-D4's structures and vibrations of the lowest forms that a learned potential proposed, at 25 °C. Any CCSD(T) has ωB97M-V's outer waters. All methods share their arrangements, which scatter by about 6 kJ/mol a solute, so small differences between members may be chance. Against 76 potentials that were measured, or follow from measured constants, ωB97M-V's values with 12 outer waters were 0.20 V off on average (34% of their mean size), with a mean error of +0.12. The other methods' average misses were: PBE0-D3(BJ) 0.19, r²SCAN-D4 0.31, CCSD(T) 0.08 (on 12). Between like-charged cases that differ only in the ion or the ligand, the 104 changes were off by 35% of their measured mean size, and 96% of the 83 of 0.2 V or more had the right sign. Within one oxidation state, the 46 changes were off by 14% of their measured mean size, and 100% of the 35 of 0.2 V or more had the right sign. The check of ωB97M-V, whose marks were 0.3 V, 50% and 85%, was passed."], "members": [{"member": "Sn", "note": "[SnCl₃(OH)(H₂O)₂] + 2 e⁻ ⇌ [SnCl₃(OH)]²⁻ + 2 H₂O. Its record lists a doubt.", "ωB97M-V": -0.1, "PBE0-D3(BJ)": 0.04, "r²SCAN-D4": -0.1, "CCSD(T)": -0.16}, {"member": "Pt", "note": "[PtCl₃(OH)(H₂O)₂] + 2 e⁻ ⇌ [PtCl₃(OH)]²⁻ + 2 H₂O.", "ωB97M-V": 0.83, "PBE0-D3(BJ)": 0.89, "r²SCAN-D4": 0.63, "CCSD(T)": 0.75}], "agreement": {"margin": 0.05, "all methods": {"on_each_member's_sign": {"agree": 1, "disagree": 0, "too_close_to_tell": 1}, "on_each_pair's_order": {"agree": 1, "disagree": 0}}, "PBE0-D3(BJ) against ωB97M-V": {"on_each_member's_sign": {"agree": 1, "disagree": 0, "too_close_to_tell": 1}, "on_each_pair's_order": {"agree": 1, "disagree": 0}, "mean_difference": 0.1, "mean_absolute_difference_as_percent_of_the_mean_size": 21.5, "mean_absolute_difference_in_changes_between_members_as_percent_of_their_mean_size": 8.6}, "r²SCAN-D4 against ωB97M-V": {"on_each_member's_sign": {"agree": 2, "disagree": 0}, "on_each_pair's_order": {"agree": 1, "disagree": 0}, "mean_difference": -0.1, "mean_absolute_difference_as_percent_of_the_mean_size": 21.5, "mean_absolute_difference_in_changes_between_members_as_percent_of_their_mean_size": 21.5}, "CCSD(T) against ωB97M-V": {"on_each_member's_sign": {"agree": 2, "disagree": 0}, "on_each_pair's_order": {"agree": 1, "disagree": 0}, "mean_difference": -0.07, "mean_absolute_difference_as_percent_of_the_mean_size": 15.1, "mean_absolute_difference_in_changes_between_members_as_percent_of_their_mean_size": 2.2}}}, {"quantity": "standard potential against the hydrogen electrode, in V, with no outer waters", "methods_and_checks": ["Single points in def2-TZVPD and SMD water, with any CCSD(T) in a local approximation (DLPNO) and near its basis limit, on B3LYP-D4's structures and vibrations of the lowest forms that a learned potential proposed, at 25 °C. Each species' form was chosen by ωB97M-V, allowing for outer waters, and so needn't be its lowest without them, or in another method. Against 76 potentials that were measured, or follow from measured constants, ωB97M-V's values with no outer waters were 0.47 V off on average (83% of their mean size), with a mean error of +0.43. The other methods' average misses were: PBE0-D3(BJ) 0.36, r²SCAN-D4 0.27, LC-ωPBE-D3(BJ) 0.44, CCSD(T) 0.29 (on 12). Between like-charged cases that differ only in the ion or the ligand, the 104 changes were off by 29% of their measured mean size, and 99% of the 83 of 0.2 V or more had the right sign. Within one oxidation state, the 46 changes were off by 18% of their measured mean size, and 100% of the 35 of 0.2 V or more had the right sign. The check of ωB97M-V, whose marks were 0.3 V, 50% and 85%, was missed."], "members": [{"member": "Sn", "note": "[SnCl₃(OH)(H₂O)₂] + 2 e⁻ ⇌ [SnCl₃(OH)]²⁻ + 2 H₂O. Its record lists a doubt.", "ωB97M-V": 0.1, "PBE0-D3(BJ)": 0.0, "r²SCAN-D4": -0.08, "LC-ωPBE-D3(BJ)": -0.18, "CCSD(T)": -0.06}, {"member": "Pt", "note": "[PtCl₃(OH)(H₂O)₂] + 2 e⁻ ⇌ [PtCl₃(OH)]²⁻ + 2 H₂O.", "ωB97M-V": 1.04, "PBE0-D3(BJ)": 0.83, "r²SCAN-D4": 0.65, "LC-ωPBE-D3(BJ)": 0.86, "CCSD(T)": 0.86}], "agreement": {"margin": 0.05, "all methods": {"on_each_member's_sign": {"agree": 1, "disagree": 1}, "on_each_pair's_order": {"agree": 1, "disagree": 0}}, "PBE0-D3(BJ) against ωB97M-V": {"on_each_member's_sign": {"agree": 1, "disagree": 0, "too_close_to_tell": 1}, "on_each_pair's_order": {"agree": 1, "disagree": 0}, "mean_difference": -0.155, "mean_absolute_difference_as_percent_of_the_mean_size": 27.2, "mean_absolute_difference_in_changes_between_members_as_percent_of_their_mean_size": 11.7}, "r²SCAN-D4 against ωB97M-V": {"on_each_member's_sign": {"agree": 1, "disagree": 1}, "on_each_pair's_order": {"agree": 1, "disagree": 0}, "mean_difference": -0.285, "mean_absolute_difference_as_percent_of_the_mean_size": 50.0, "mean_absolute_difference_in_changes_between_members_as_percent_of_their_mean_size": 22.3}, "LC-ωPBE-D3(BJ) against ωB97M-V": {"on_each_member's_sign": {"agree": 1, "disagree": 1}, "on_each_pair's_order": {"agree": 1, "disagree": 0}, "mean_difference": -0.23, "mean_absolute_difference_as_percent_of_the_mean_size": 40.4, "mean_absolute_difference_in_changes_between_members_as_percent_of_their_mean_size": 10.6}, "CCSD(T) against ωB97M-V": {"on_each_member's_sign": {"agree": 1, "disagree": 1}, "on_each_pair's_order": {"agree": 1, "disagree": 0}, "mean_difference": -0.17, "mean_absolute_difference_as_percent_of_the_mean_size": 29.8, "mean_absolute_difference_in_changes_between_members_as_percent_of_their_mean_size": 2.1}}}]}